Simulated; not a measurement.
{"formula": "FeNi6Al3", "space_group": "P2_1/m", "property": "Bader charges", "method": {"name": "r²SCAN, with Bader's analysis of the density", "program": "our DFT code", "known_error": "In our tests on over 100 crystals, our DFT code's and VASP's mean charges of an element differed by 0.01 e in the median, and by about 0.3 e at most, in perchlorates, where our DFT code's match a calculation with all the electrons."}, "notes": ["Sites are numbered by element in the order of the structure's list, and are given only where an element's atoms differ by 0.05 e or more.", "A Bader charge is not an oxidation state: in a salt it's usually smaller, and in an alloy it also counts how the atoms share the space.", "Our own script averages the atoms' charges, and gives any maximum of the density on a bond between two like atoms of a non-metal or metalloid to those atoms.", "Electrons between the atoms, as in an electride, count as an atom's unless the density has a maximum there.", "The remaining notes are on the crystal's structure and ground state.", "r²SCAN puts the magnetic metals Cr, Fe and Co too low in energy beside many of their compounds, so one that has been made can seem unstable, most of all where that element is among its competing phases.", "r²SCAN can give a metal moments that are too large, or that the real one lacks, and can choose the wrong order."], "caution": "The crystal's structure or ground state is in some doubt; see the notes after the results.", "values": {"mean_charges_e": {"Fe": 0.34, "Ni": -1.0, "Al": 1.89}, "charges_of_unlike_sites_e": {"Ni1": -1.47, "Ni2": -0.95, "Ni3": -0.51, "Ni4": -1.21, "Ni5": -0.97, "Ni6": -0.89, "Al1": 1.89, "Al2": 1.92, "Al3": 1.85}, "mean_basin_volumes_Å3": {"Fe": 10.8, "Ni": 14.4, "Al": 5.7}}, "structure": {"cell": {"a": 6.767, "b": 4.105, "c": 8.918, "beta": 112.7}, "sites": [["Fe", "2e", 0.1275, 0.25, 0.0825], ["Ni", "2e", 0.1171, 0.25, 0.5772], ["Ni", "2e", 0.3076, 0.25, 0.3709], ["Ni", "2e", 0.5188, 0.25, 0.6763], ["Ni", "2e", 0.5151, 0.25, 0.1799], ["Ni", "2e", 0.7268, 0.25, 0.9808], ["Ni", "2e", 0.9233, 0.25, 0.7845], ["Al", "2e", 0.335, 0.25, 0.8794], ["Al", "2e", 0.7058, 0.25, 0.4831], ["Al", "2e", 0.9224, 0.25, 0.2825]], "relaxed_in": "r²SCAN", "starting_structure": "a calculated one from the Alexandria database"}, "ground_state": {"method": "r²SCAN", "program": "our DFT code", "energy_above_hull_meV_per_atom": 68, "magnetic_order": "ferromagnetic", "kind_of_order_is_decided_in_this_method": false}, "notes_on_the_results": {"notes": ["The remaining notes are on the crystal's structure and ground state.", "The magnetic order is undecided, since the lowest states are too close to rank with confidence."]}, "run_times": {"this_property": ["Our DFT code, r²SCAN single point with Bader charges (20 atoms, 384 k-points, spin-polarised): 3.8 min on 16 vCPUs (Intel Xeon)."]}}